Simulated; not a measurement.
{"formula": "La3AlN", "space_group": "Pm-3m", "property": "Bader charges", "method": {"name": "r²SCAN+rVV10, with Bader's analysis of the density", "program": "our DFT code", "known_error": "In our tests on over 100 crystals, our DFT code's and VASP's mean charges of an element differed by 0.01 e in the median, and by about 0.3 e at most, in perchlorates, where our DFT code's match a calculation with all the electrons."}, "notes": ["A Bader charge is not an oxidation state: in a salt it's usually smaller, and in an alloy it also counts how the atoms share the space.", "Our own script averages the atoms' charges, and gives any maximum of the density on a bond between two like atoms of a non-metal or metalloid to those atoms.", "Electrons between the atoms, as in an electride, count as an atom's unless the density has a maximum there."], "values": {"mean_charges_e": {"La": 1.23, "Al": -1.84, "N": -1.85}, "mean_basin_volumes_Å3": {"La": 25.2, "Al": 41.1, "N": 14.6}}, "structure": {"cell": {"a": 5.082}, "sites": [["La", "3c", 0, 0.5, 0.5], ["Al", "1a", 0, 0, 0], ["N", "1b", 0.5, 0.5, 0.5]], "relaxed_in": "r²SCAN+rVV10", "starting_structure": "a calculated one from the Materials Project"}, "ground_state": {"method": "r²SCAN+rVV10", "program": "our DFT code", "energy_above_hull_meV_per_atom": 0, "magnetic_order": "none"}, "run_times": {"this_property": ["Our DFT code, r²SCAN+rVV10 single point with Bader charges (5 atoms, 686 k-points): 7 s on 4 vCPUs (AMD EPYC)."]}}